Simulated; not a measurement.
{"material": "amorphous SiO₂/largely crystalline HfO₂ with an oxide layer of 50% Ba and 50% W", "family": "dipole layers between amorphous silica and largely crystalline hafnia", "design": {"dopant": "Ba", "codopant": "W", "share": 50}, "added_cations_1e14_per_cm2": {"Ba": 3.63, "W": 3.63}, "method": "Learned potentials made this structure. NEP89 quenched the two films, and PET-MAD relaxed them, and then, with every mass set to 25 u, melted the middle of the stack at 5000 K, held it at 3200 K for 4.5 ps, cooled it to 1400 K in 9 ps and then to 100 K, and relaxed it. r²SCAN at 500 eV (PAW, Γ point, dipole correction) then relaxed it for up to 12 steps, towards 0.12 eV/Å. Atoms tagged 0 stayed where the potentials put them, and those tagged 2 moved as one body. The undoped stacks' and crystalline oxides' values were calculated beforehand in the DFT code, with the same PAW files. A threshold shift is the vacuum step of a blank, which is the same stack with a layer of HfO₂, less this stack's.", "check_against_measurements": "This method missed its check: for six elements, differences between mean shifts were 0.32 V off, where 0.25 was allowed and predicting no change gives 0.44. That supports a large change's direction, and not its size. The other quantities are unchecked. No measured shift was compared for Ba. No measured shift was compared for W.", "limits": "There is no silicon channel, gate metal or fixed charge, and the layer was put at the interface by hand. The potentials have no explicit long-range electrostatics. PET-MAD's energies favour large dipoles more than r²SCAN's do, so it probably exaggerates differences between layers. The slab's free faces can set its gap. The melt's height is fixed by an assumed volume for each oxide, which the added thickness mostly repeats.", "note": "This is one small glass. Its step scatters from glass to glass by 0.6 to 1.2 V, depending on the layer, so only the mean of many is a prediction. A state's shares are as the DFT code divides it among the atoms, and another division would give other shares.", "zero_of_the_shifts": "The blank only adds HfO₂ to HfO₂, which should shift nothing, yet its vacuum step lies 0.26 ± 0.05 V from that of the stack with no layer, for an unknown cause. So the zero of these shifts is unsure by about that much, and those from the blank were mostly more negative than the measured ones.", "threshold_shift_of_all_cells_V": {"mean": -0.804, "standard_error": 0.086, "cells": 128, "mean_from_the_stack_with_no_layer": -0.54}, "r2SCAN": {"vacuum_step_hafnia_less_silica_eV": -1.163, "slab_gap_eV": 3.818, "highest_filled_state_shares": {"O": 0.95, "Si": 0.0, "Hf": 0.05, "W": 0.0, "Ba": 0.0}, "lowest_empty_state_shares": {"O": 0.42, "Si": 0.01, "Hf": 0.01, "W": 0.51, "Ba": 0.04}, "threshold_shift_V": -0.176, "largest_force_left_eV_per_angstrom": 0.722, "dopants": {"Ba": {"effective_coordination_number": 6.02, "oxygen_bond_angstrom": 2.751, "share_of_its_oxygens_on_Si": 0.1, "share_of_its_oxygens_on_Hf": 0.6}, "W": {"effective_coordination_number": 4.09, "oxygen_bond_angstrom": 1.81, "share_of_its_oxygens_on_Si": 0.29, "share_of_its_oxygens_on_Hf": 0.18}}, "Si_O_Si_bridges": 45, "oxygens_on_one_Si": 6, "O_O_bonds": 0}, "structure_from_the_learned_potentials": {"cell_angstrom": [10.5, 10.5, 31.0], "elements": "O Si O O O O Si O O O Si O O O Si O O Si O Si O Si O O O Si O Si Si O Si Si O O O O Si O O O O O Si O O O O O Si Si Si Si O O O O O O O O Si O O Si Si Si O O Si O Si O Hf O O O Hf Hf Hf O O O Hf Hf O O O Hf Hf O O Hf O O O O Hf O O Hf Hf Hf O O O O O O Hf O Hf O O O O O Hf O Hf Hf O Hf O Hf O O O O O O Hf O Hf O O O O O Hf Hf O O O O W O Ba O O O O O Ba O O O W W O O Ba W O O Ba O O O", "tags": "101011110110010110111010100010111101110000100001001010100100000101101100222222211122122112121111122112221122211121212121212121212211221212111211111111111111111111111111", "positions_angstrom": [[4.332, 0.462, 11.207], [9.276, 6.598, 9.129], [1.684, 10.44, 10.84], [2.996, 5.014, 5.412], [4.409, 3.146, 12.324], [8.224, 8.846, 11.444], [2.817, 7.12, 14.289], [9.763, 0.325, 11.632], [1.563, 6.036, 7.143], [8.526, 6.356, 10.566], [0.758, 0.753, 11.86], [9.256, 2.443, 7.696], [2.486, 1.594, 9.136], [5.175, 8.059, 11.539], [8.118, 1.306, 7.585], [4.43, 7.18, 13.897], [7.369, 0.926, 11.525], [5.619, 5.34, 8.683], [5.04, 5.061, 10.154], [3.046, 0.432, 10.161], [1.913, 6.503, 13.049], [3.418, 9.474, 7.666], [0.019, 5.105, 14.161], [8.483, 7.932, 8.61], [8.229, 10.237, 13.753], [4.455, 5.193, 6.115], [5.246, 6.572, 5.752], [1.819, 4.564, 6.479], [4.699, 9.569, 12.066], [4.248, 5.209, 7.773], [2.488, 10.016, 13.847], [0.13, 3.414, 10.589], [2.312, 8.686, 14.79], [9.076, 2.876, 10.479], [0.328, 7.123, 9.075], [9.858, 7.034, 12.607], [8.344, 10.296, 12.134], [0.346, 4.808, 11.466], [0.644, 3.569, 8.984], [4.739, 2.2, 7.829], [10.146, 8.079, 6.701], [4.772, 8.794, 7.09], [8.418, 7.317, 11.902], [6.522, 4.073, 8.164], [7.016, 1.912, 6.551], [3.622, 9.763, 9.269], [6.17, 6.789, 8.211], [6.601, 3.25, 10.919], [5.922, 2.996, 7.073], [5.887, 7.631, 6.837], [7.621, 2.094, 10.434], [8.675, 8.676, 7.185], [1.168, 0.292, 13.35], [8.685, 10.321, 7.234], [0.939, 2.321, 11.468], [0.257, 4.085, 6.376], [2.465, 3.141, 7.0], [9.377, 7.678, 19.884], [2.119, 8.528, 7.519], [7.323, 1.287, 9.0], [10.026, 3.853, 7.83], [3.101, 0.407, 6.933], [5.366, 3.873, 5.813], [5.557, 6.961, 12.719], [0.922, 7.451, 7.582], [5.395, 4.156, 11.471], [2.647, 6.362, 15.676], [9.201, 5.213, 8.23], [0.455, 5.836, 12.741], [5.537, 5.354, 12.524], [3.167, 1.871, 7.681], [7.318, 8.254, 6.347], [9.701, 2.45, 24.058], [8.346, 9.454, 25.519], [3.095, 5.95, 25.529], [8.346, 5.95, 25.52], [9.714, 5.949, 24.052], [7.044, 4.198, 25.158], [9.714, 9.451, 24.05], [1.623, 5.945, 21.763], [6.689, 0.687, 19.836], [6.937, 9.453, 21.776], [1.799, 7.7, 25.159], [7.051, 7.701, 25.15], [0.349, 0.706, 15.912], [8.287, 0.714, 23.569], [5.896, 2.452, 25.587], [0.269, 2.474, 20.223], [8.019, 7.671, 21.385], [3.038, 4.193, 23.578], [2.728, 0.392, 17.319], [1.791, 0.702, 25.166], [1.469, 4.295, 19.865], [4.187, 9.485, 21.976], [4.783, 6.078, 18.072], [9.414, 0.751, 19.927], [5.476, 9.529, 20.42], [0.643, 2.45, 25.588], [5.566, 4.198, 23.774], [5.476, 2.404, 20.369], [2.843, 4.231, 21.444], [4.461, 5.951, 24.056], [0.318, 4.198, 23.776], [5.906, 5.956, 25.578], [5.876, 1.663, 14.51], [9.457, 4.18, 19.91], [3.05, 7.702, 23.574], [5.565, 0.704, 23.774], [4.449, 2.452, 24.065], [4.186, 2.45, 21.953], [2.793, 0.7, 21.46], [4.161, 5.99, 21.774], [5.907, 9.449, 25.58], [5.879, 9.385, 15.86], [5.576, 7.702, 23.762], [6.782, 3.817, 19.663], [7.044, 0.703, 25.157], [9.45, 2.454, 21.877], [4.461, 9.452, 24.058], [0.238, 9.411, 20.235], [3.087, 2.453, 25.547], [2.776, 7.685, 21.463], [8.288, 4.191, 23.57], [8.022, 4.159, 21.355], [0.654, 5.954, 25.583], [9.426, 5.948, 21.88], [3.095, 9.453, 25.53], [4.21, 0.697, 20.003], [0.317, 0.705, 23.775], [3.036, 0.714, 23.579], [5.303, 6.081, 19.9], [6.641, 7.934, 19.714], [1.793, 4.198, 25.165], [8.338, 2.452, 25.538], [6.944, 5.916, 21.304], [0.328, 7.701, 23.766], [4.141, 7.921, 19.956], [8.301, 7.703, 23.565], [8.104, 0.709, 21.448], [0.222, 5.933, 20.296], [9.449, 9.445, 21.861], [0.653, 9.448, 25.581], [9.167, 7.274, 15.806], [1.39, 7.628, 19.889], [3.837, 2.532, 14.034], [4.227, 4.093, 19.954], [3.738, 8.293, 17.146], [3.462, 0.696, 14.429], [5.762, 9.891, 13.208], [2.208, 3.046, 13.958], [8.273, 4.608, 15.901], [3.211, 9.258, 12.622], [2.836, 4.442, 17.295], [0.44, 2.312, 18.107], [1.684, 9.436, 21.691], [6.904, 2.416, 21.788], [9.699, 5.608, 15.757], [0.998, 0.625, 17.496], [4.334, 3.458, 15.424], [1.702, 2.47, 21.652], [8.221, 2.744, 17.617], [6.683, 0.123, 14.823], [0.198, 9.572, 18.122], [7.77, 0.627, 16.206], [8.155, 8.838, 17.539], [0.131, 5.293, 17.228], [7.191, 7.081, 12.95], [1.428, 0.66, 19.884]]}, "structure_after_r2SCAN": {"cell_angstrom": [10.5, 10.5, 31.0], "elements": "O Si O O O O Si O O O Si O O O Si O O Si O Si O Si O O O Si O Si Si O Si Si O O O O Si O O O O O Si O O O O O Si Si Si Si O O O O O O O O Si O O Si Si Si O O Si O Si O Hf O O O Hf Hf Hf O O O Hf Hf O O O Hf Hf O O Hf O O O O Hf O O Hf Hf Hf O O O O O O Hf O Hf O O O O O Hf O Hf Hf O Hf O Hf O O O O O O Hf O Hf O O O O O Hf Hf O O O O W O Ba O O O O O Ba O O O W W O O Ba W O O Ba O O O", "tags": "101011110110010110111010100010111101110000100001001010100100000101101100222222211122122112121111122112221122211121212121212121212211221212111211111111111111111111111111", "positions_angstrom": [[4.437, 0.497, 11.136], [9.276, 6.598, 9.129], [1.753, 10.485, 10.895], [2.996, 5.014, 5.412], [4.455, 3.251, 12.325], [8.426, 8.862, 11.409], [2.854, 7.194, 14.134], [9.89, 0.395, 11.827], [1.563, 6.036, 7.143], [8.542, 6.361, 10.573], [0.884, 0.834, 11.935], [9.256, 2.443, 7.696], [2.486, 1.594, 9.136], [5.265, 8.044, 11.478], [8.118, 1.306, 7.585], [4.481, 7.122, 13.854], [7.496, 0.893, 11.522], [5.619, 5.34, 8.683], [5.057, 5.058, 10.156], [3.093, 0.453, 10.158], [2.003, 6.618, 12.852], [3.418, 9.474, 7.666], [0.322, 5.128, 14.172], [8.483, 7.932, 8.61], [8.315, 10.137, 13.782], [4.455, 5.193, 6.115], [5.246, 6.572, 5.752], [1.819, 4.564, 6.479], [4.833, 9.587, 11.965], [4.248, 5.209, 7.773], [2.725, 10.098, 13.784], [0.171, 3.425, 10.59], [2.474, 8.766, 14.696], [9.128, 2.858, 10.497], [0.328, 7.123, 9.075], [9.915, 6.992, 12.62], [8.467, 10.28, 12.165], [0.394, 4.829, 11.438], [0.644, 3.569, 8.984], [4.739, 2.2, 7.829], [10.146, 8.079, 6.701], [4.772, 8.794, 7.09], [8.505, 7.33, 11.906], [6.522, 4.073, 8.164], [7.016, 1.912, 6.551], [3.622, 9.763, 9.269], [6.17, 6.789, 8.211], [6.643, 3.215, 10.912], [5.922, 2.996, 7.073], [5.887, 7.631, 6.837], [7.677, 2.071, 10.436], [8.675, 8.676, 7.185], [1.419, 0.447, 13.402], [8.685, 10.321, 7.234], [1.032, 2.386, 11.486], [0.257, 4.085, 6.376], [2.465, 3.141, 7.0], [9.619, 7.915, 19.514], [2.119, 8.528, 7.519], [7.323, 1.287, 9.0], [10.026, 3.853, 7.83], [3.101, 0.407, 6.933], [5.366, 3.873, 5.813], [5.658, 6.992, 12.696], [0.922, 7.451, 7.582], [5.494, 4.187, 11.458], [2.381, 6.424, 15.485], [9.201, 5.213, 8.23], [0.562, 5.844, 12.715], [5.767, 5.387, 12.477], [3.167, 1.871, 7.681], [7.318, 8.254, 6.347], [9.921, 2.68, 23.696], [8.566, 9.683, 25.157], [3.315, 6.179, 25.166], [8.565, 6.179, 25.158], [9.934, 6.178, 23.689], [7.264, 4.427, 24.796], [9.933, 9.68, 23.688], [1.856, 6.187, 21.305], [6.9, 0.951, 19.513], [7.157, 9.685, 21.414], [2.019, 7.929, 24.796], [7.27, 7.93, 24.788], [0.101, 1.002, 15.683], [8.507, 0.943, 23.206], [6.116, 2.681, 25.224], [0.466, 2.702, 19.908], [8.254, 7.9, 21.021], [3.257, 4.422, 23.215], [2.677, 0.7, 16.769], [2.011, 0.931, 24.804], [1.66, 4.433, 19.554], [4.419, 9.733, 21.609], [4.906, 6.252, 17.776], [9.621, 0.982, 19.568], [5.718, 9.741, 20.048], [0.863, 2.68, 25.226], [5.786, 4.427, 23.412], [5.685, 2.634, 20.033], [3.018, 4.443, 21.111], [4.681, 6.18, 23.694], [0.538, 4.427, 23.413], [6.126, 6.185, 25.216], [6.099, 1.76, 14.246], [9.619, 4.385, 19.518], [3.27, 7.932, 23.212], [5.785, 0.934, 23.412], [4.669, 2.681, 23.703], [4.415, 2.657, 21.597], [3.012, 0.919, 21.089], [4.391, 6.168, 21.416], [6.127, 9.678, 25.218], [5.887, 9.496, 15.774], [5.796, 7.931, 23.4], [6.881, 4.22, 19.344], [7.264, 0.932, 24.795], [9.665, 2.691, 21.532], [4.681, 9.681, 23.696], [0.452, 9.641, 19.895], [3.307, 2.682, 25.184], [3.014, 7.919, 21.101], [8.508, 4.42, 23.207], [8.26, 4.45, 21.018], [0.874, 6.183, 25.22], [9.663, 6.167, 21.47], [3.315, 9.682, 25.168], [4.418, 0.928, 19.618], [0.537, 0.934, 23.413], [3.256, 0.943, 23.217], [5.547, 6.148, 19.576], [6.902, 8.144, 19.36], [2.013, 4.427, 24.802], [8.558, 2.681, 25.175], [7.154, 6.176, 21.031], [0.548, 7.93, 23.403], [4.394, 8.139, 19.642], [8.521, 7.932, 23.202], [8.312, 0.948, 21.088], [0.47, 6.168, 19.782], [9.663, 9.68, 21.502], [0.873, 9.677, 25.219], [10.189, 7.715, 15.531], [1.661, 7.93, 19.506], [4.118, 2.592, 14.07], [4.371, 4.26, 19.595], [3.549, 8.41, 17.156], [3.792, 0.718, 14.305], [5.904, 9.881, 13.097], [2.465, 3.047, 14.234], [8.988, 5.371, 16.234], [3.35, 9.278, 12.542], [3.102, 4.44, 17.155], [0.545, 2.623, 17.772], [1.904, 9.678, 21.339], [7.139, 2.692, 21.4], [10.577, 6.052, 15.85], [0.976, 0.901, 17.161], [4.746, 3.507, 15.422], [1.911, 2.662, 21.335], [8.361, 3.044, 17.232], [6.752, 0.177, 14.737], [0.348, 9.774, 17.79], [7.792, 0.739, 16.114], [8.382, 8.777, 17.155], [0.748, 5.991, 17.568], [7.272, 7.202, 12.971], [1.627, 0.904, 19.495]]}, "run_times": ["melt and quench of 2 cells with the learned potential PET-MAD, 64 runs (168 atoms): 2,217 to 6,016 s each on 4 vCPUs (AMD EPYC, Intel Xeon).", "r²SCAN relaxation, 128 runs (168 atoms): 144 to 1,282 s each on 16 vCPUs (AMD EPYC, Intel Xeon).", "HSE06 single point, 4 runs (168 atoms): 447 to 1,241 s each on 16 vCPUs (AMD EPYC, Intel Xeon)."]}